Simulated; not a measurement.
{"formula": "V6PtSb", "space_group": "Pm-3", "property": "electric field gradients and quadrupole couplings", "method": {"name": "r²SCAN", "program": "dft", "known_error": "In our tests on 74 crystals, none a known magnet or with a U, 83 quadrupole couplings lay typically 10% from the measured ones, but small ones can be far off, and in four salts with nearly degenerate d orbitals Fe's Mössbauer splittings were mostly 1.6 to 3 times too large."}, "notes": ["The gradients are for atoms at rest. Vzz is the tensor's principal value of largest size. A coupling is the size of eQVzz/h, for the isotope's tabulated quadrupole moment Q (Stone, IAEA, INDC(NDS)-0833, 2021).", "Spin–orbit coupling is left out, which can move the gradients at and beside Pt and Sb. In our tests it moved some heavy elements' by next to nothing, and Bi's in Bi₂Se₃ by over half.", "The remaining notes are on the crystal's structure and ground state.", "r²SCAN can give a metal moments that are too large, or that the real one lacks, and can choose the wrong order."], "caution": "Some of these results are doubtful; see the notes after them.", "structure": {"cell": {"a": 4.865}, "sites": [["V", "6f", 0.2436, 0, 0.5], ["Pt", "1a", 0, 0, 0], ["Sb", "1b", 0.5, 0.5, 0.5]], "relaxed_in": "r²SCAN", "starting_structure": "a calculated one from the Open Quantum Materials Database"}, "values": {"sites": {"V": {"Vzz_1e21_V_per_m2": 3.31, "asymmetry": 0.03, "Vzz_axis": "along ⟨100⟩", "isotope": "51V", "quadrupole_coupling_size_MHz": 4.17, "highest_NQR_line_MHz": 0.893}, "Pt": {"Vzz_1e21_V_per_m2": null}, "Sb": {"Vzz_1e21_V_per_m2": 0.96, "asymmetry": 0.08, "isotope": "121Sb", "quadrupole_coupling_size_MHz": 12.6, "highest_NQR_line_MHz": 3.78}}}, "ground_state": {"method": "r²SCAN", "program": "dft", "energy_above_hull_meV_per_atom": 63, "magnetic_order": "antiferromagnetic"}, "notes_on_the_results": {"notes": ["In 10²¹ V/m², Vzz comes out as −3.26 (asymmetry 0.20) at Pt. That isn't given as a value, since this run lacks the harder PAW data that we use for that element.", "Among the atoms of V, Vzz lies along 6 different directions.", "By Löwdin's projections, V's d orbitals hold 4.03 electrons, and dxy + dx²−y² − (dxz + dyz)/2 − dz² is +0.09, with z along the axis of Vzz. These counts move charge from anions to cations, so they compare only between sites with like neighbours, and to about 0.03 electron. A positive imbalance makes Vzz more positive, but uneven p orbitals, which aren't counted, often outweigh it.", "At Sb, a coarser mesh of k-points may change the gradient by up to a quarter, or by 0.04 × 10²¹ V/m² where it is small.", "The gradients are those of the magnetic state, whose order, uneven filling of the orbitals or slight distortion can give a site a gradient or an asymmetry that the structure's symmetry forbids. Where it makes a site's atoms differ, the largest is given. Vzz runs from +2.42 to +3.31 at V. An NQR line leaves out the hyperfine field of that order, which would split it.", "The remaining notes are on the crystal's structure and ground state.", "In its magnetic order, a distortion strains the crystal by up to 0.4% and shifts atoms by up to 0.01 Å, which is averaged out in the structure that is given."]}, "run_times": {"this_property": ["r²SCAN single point with electric field gradients, 2 runs (16 atoms, spin-polarised): 2.9 min (350 k-points) and 4.9 min (800 k-points) on 16 vCPUs (AMD EPYC).", "r²SCAN single point (16 atoms, 432 k-points, spin-polarised): 3.7 min on 16 vCPUs (AMD EPYC).", "Together these used 3.1 vCPU-hours."]}}